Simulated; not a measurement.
{"formula": "K2Zn(CN)4", "space_group": "Fd-3m", "property": "relaxed structure and ground state", "method": {"name": "RPBE", "program": "dft", "in_general": "The crystal is relaxed with density functional theory in a plane-wave PAW code, using RPBE, a GGA functional, with spin. DFT starts from a learned potential's guess (PET-MAD or PET-OMat) where that lies near the starting structure, and from the starting structure too where the guess goes far. A few collinear magnetic orders are tried wherever a moment survives, and the relaxation keeps the starting symmetry unless such an order lowers it. All this is at 0 K, for perfectly ordered crystals, without zero-point energy, spin–orbit coupling, a Hubbard U or long-range dispersion forces."}, "values": {"volume_Å3_per_atom": 24.95, "density_g_per_cm3": 1.5, "formation_energy_eV_per_atom": -0.16, "band_gap_eV": 6.13, "least_direct_gap_eV": 6.19, "magnetic_order": "none"}, "structure": {"origin_choice": 2, "cell": {"a": 12.997}, "sites": [["K", "16c", 0, 0, 0], ["Zn", "8b", 0.375, 0.375, 0.375], ["C", "32e", 0.2844, 0.2844, 0.2844], ["N", "32e", 0.2323, 0.2323, 0.2323]], "relaxed_in": "RPBE", "starting_structure": "a calculated one from the Materials Project", "before_relaxation": {"space_group": "Fd-3m", "origin_choice": 2, "cell": {"a": 12.698}, "sites": [["K", "16c", 0, 0, 0], ["Zn", "8b", 0.375, 0.375, 0.375], ["C", "32e", 0.2835, 0.2835, 0.2835], ["N", "32e", 0.2301, 0.2301, 0.2301]]}}, "notes_on_the_results": {"notes": ["Relaxed K₂Zn(CN)₄: space group Fd-3m, 22 atoms in the primitive cell, 24.95 Å³ per atom, 1.50 g/cm³", "Neighbours: K has 6 N at 3.04 Å [KN₆ octahedron, angles 81 to 99°]. Zn has 4 C at 2.04 Å [ZnC₄ tetrahedron]. C has 1 N at 1.17 Å and 1 Zn at 2.04 Å (N–C–Zn 180°). N has 1 C at 1.17 Å and 3 K at 3.04 Å.", "Formation energy: −0.160 eV per atom, from bcc K (space group Im-3m), hcp Zn (space group P6_3/mmc), graphite (space group P6_3/mmc) and N₂ molecules.", "Magnetism: no moments survive from a start with parallel spins.", "Band gap (RPBE): 6.13 eV, indirect, from X to Γ. The least direct gap is 6.19 eV, at Γ."]}, "run_times": {"this_calculation": ["The learned potential PET-MAD, first guess at the structure, which DFT may not use (22 atoms): 9 s on 4 vCPUs (AMD EPYC).", "RPBE single point, 2 runs (22 atoms): 7 s (3×3×3 k-mesh, spin-polarised) and 18 s (4×4×4 k-mesh) on 4 vCPUs.", "RPBE relaxation (22 atoms, 3×3×3 k-mesh, 6 steps): 10 s on 4 vCPUs (AMD EPYC).", "RPBE single point with band energies, 2 runs (22 atoms, 16 k-points): 23 s (bands at 22 k-points) and 23 s (bands at 17 k-points) on 4 vCPUs.", "Together these used 6.0 vCPU-minutes."]}}